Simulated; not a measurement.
{"formula": "RbSrBr2Cl", "space_group": "Cmcm", "property": "effective masses", "method": {"name": "r²SCAN+rVV10 without spin–orbit coupling or phonons, as the bare bands' conductivity masses, averaged over each edge's carriers at 300 K", "program": "The DFT code and BoltzTraP2 26.3.1", "known_error": "We have no test on bands as narrow as its holes', whose masses depend strongly on the functional, and whose real carriers often hop as small polarons, while in our tests the electrons' masses of 12 semiconductors were 8% off HSE06's."}, "notes": ["A carrier's mass is the harmonic mean over directions.", "The distance to the next band is the least at one k-point, among the states within 0.1 eV of the edge.", "A density-of-states mass gives the effective density of states at 300 K, and can lie under the conductivity mass where a band isn't parabolic.", "The remaining notes are on the crystal's structure and ground state.", "The gap of a halide in r²SCAN+rVV10 is typically 25 to 35% too narrow, by our tests."], "structure": {"cell": {"a": 4.452, "b": 14.485, "c": 10.643}, "sites": [["Rb", "4c", 0, 0.2633, 0.25], ["Sr", "4a", 0, 0, 0], ["Br", "8f", 0, 0.3622, 0.5578], ["Cl", "4c", 0, 0.9282, 0.25]], "relaxed_in": "r²SCAN+rVV10", "starting_structure": "a calculated one, made by putting other elements into a structure from the Materials Project or the Crystallography Open Database and relaxing it with the learned potential PET-OMat"}, "values": {"electron_mass_mₑ": 0.42, "electron_masses_by_direction_mₑ": {"along a": 0.34, "along b": 0.46, "along c": 0.49}, "electron_density_of_states_mass_mₑ": 0.43, "effective_density_of_conduction_states_at_300_K_per_cm3": 7e+18, "conduction_bottom_at": "Γ", "distance_to_the_next_conduction_band_eV": 0.37, "hole_mass_mₑ": 3.2, "hole_masses_by_direction_mₑ": {"along c": 2.1, "along b": 4.3, "along a": 4.5}, "hole_density_of_states_mass_mₑ": 2.6, "effective_density_of_valence_states_at_300_K_per_cm3": 1e+20, "valence_top_at": "Γ", "distance_to_the_next_valence_band_eV": 0.04}, "ground_state": {"method": "r²SCAN+rVV10", "program": "dft", "energy_above_hull_meV_per_atom": 19, "magnetic_order": "none"}, "run_times": {"this_property": ["r²SCAN+rVV10 single point with band energies, 5 runs (10 atoms, 45 k-points): from 7 s (bands at 40 k-points) to 19 s (bands at 320 k-points) on 16 vCPUs (Intel Xeon), summing to 61 s.", "r²SCAN+rVV10 single point with band energies (10 atoms, 45 k-points, bands at 35 k-points): 23 s on 4 vCPUs (Intel Xeon).", "BoltzTraP2, band interpolation and Boltzmann transport (10 atoms, 8 bands, 493 irreducible k-points): 18 s on 4 vCPUs (AMD EPYC).", "Together these used 19 vCPU-minutes."]}}